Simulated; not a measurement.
{"formula": "SrLaAu2", "space_group": "P4/mmm", "property": "orbital make-up of the electronic states", "method": {"name": "r²SCAN, with Löwdin's projections of the states", "program": "our DFT code", "known_error": "In our tests on 61 crystals, our DFT code and VASP agreed within 0.05 eV on a centre and 1 point on a share nine times in ten, but another choice of orbitals often changes a share by 10 to 60% of itself, and typically moves a centre by 0.1 eV, or by 0.3 for an early metal's d and 0.7 for a metal's p."}, "notes": ["Our DFT code projects the states on free atoms' orbitals, made orthogonal by Löwdin's method, and our own script averages over energy, so counts and shares are approximate.", "A shell's centre is the mean energy of the middle 80% of its filled states, over all its element's atoms, and its marks are the means around their 10% and 90% points. Its count includes its share of the bonds, so a formally empty shell has one too.", "Energies are from the Fermi level, and states are counted down to −12 eV, or −17 for La 5d. A shell may have gaps between its marks, so its centre is a mean and needn't be a level. Weight in a distant band can pull a mark far out, and the centre too.", "Densities of states are of both spins, and are converged to about 5%, except beside narrow peaks and in dips. Those at the Fermi level are averaged over about 0.1 eV, so beside a steep edge they take in its tail.", "The rest of the states lies in shells that aren't named, such as most elements' outer s, or in no orbital, as between the atoms. Most metals' empty p shells aren't projected on, so their neighbours' counts and shares take in part of that weight.", "The empty d shell of Sr is projected on for the shares, and not for the counts.", "The d shells of Sr and La are wide enough to take in part of the neighbours' states, so their weight in the filled states and at the Fermi level can be too high.", "The f shell of La is empty in the free atom, so its count is mixed in from other states, and its weight in the filled states and at the Fermi level depends much on the projection.", "These states are calculated without spin–orbit coupling, which would split Au 5d."], "values": {"filled_shells": {"La 5d": {"electrons_per_atom": 2.4, "centre_eV": -2.51, "lower_mark_eV": -5.4, "upper_mark_eV": -0.2}, "La 4f": {"electrons_per_atom": 0.2, "centre_eV": -2.42, "lower_mark_eV": -5.1, "upper_mark_eV": -0.1}, "Au 5d": {"electrons_per_atom": 9.7, "centre_eV": -4.78, "lower_mark_eV": -5.3, "upper_mark_eV": -4.1}}, "states_at_the_fermi_level_per_eV_per_atom": 0.78, "mean_states_per_eV_per_atom_in_ranges_from_the_fermi_level": {"−1.5 to 0 eV": 0.47, "−0.3 to 0 eV": 0.66, "0 to 0.3 eV": 0.73, "0 to 1.5 eV": 0.85}, "shares_at_the_fermi_level_percent": {"La 5d": 34, "Sr 4d": 23, "Au 5d": 6, "La 4f": 5, "the rest": 33}, "states_at_the_fermi_level_per_eV_per_atom_of_its_element": {"Sr 4d": 0.71, "La 5d": 1.05, "La 4f": 0.16, "Au 5d": 0.089}}, "structure": {"cell": {"a": 3.797, "c": 7.633}, "sites": [["Sr", "1a", 0, 0, 0], ["La", "1b", 0, 0, 0.5], ["Au", "2h", 0.5, 0.5, 0.2749]], "relaxed_in": "r²SCAN", "starting_structure": "a calculated one from the Alexandria database"}, "ground_state": {"method": "r²SCAN", "program": "our DFT code", "energy_above_hull_meV_per_atom": 39, "magnetic_order": "none"}, "notes_on_the_results": {"notes": ["Within 1.5 eV of the Fermi level the density of states, per eV and atom and averaged over about 0.1 eV, is highest (1.36) at the upper end of that range. Within 1.5 eV of the Fermi level it is lowest (0.11) at the lower end of that range.", "The remaining notes are on the crystal's structure and ground state.", "Another structure of this formula, one from Alexandria in space group Amm2, lies 16 meV per atom below the crystal."]}, "run_times": {"this_property": ["Our DFT code, r²SCAN single point with density of states, 2 runs (4 atoms, 405 k-points, 2,601-point k-mesh for the density of states): 22 to 23 s each on 4 vCPUs (AMD EPYC).", "Of these, the runs added for the analysis of the shells (methods run: r²SCAN) used 92 vCPU-seconds.", "Of these, the runs added for the analysis of the Fermi level (methods run: r²SCAN) used 88 vCPU-seconds.", "A calculation may also rest on runs that weren't added for it."]}}